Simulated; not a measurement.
{"material": "Os(0001) on ZrSiO₄(100) (zircon structure)", "family": "metal films on oxides and halides", "design": {"metal": "Os(0001)", "substrate": "ZrSiO4(100)"}, "interface": "Os(0001) on ZrSiO₄(100) (zircon structure)", "metal_structure": "hcp", "model": "A clean film on a clean face, at 0 K. It is strained to a common cell with at least six of its atoms to a layer, and never to a smaller one or a multiple of that, even where the two lattices match, so it usually meets the face at many different sites. The work of adhesion is the work to part them, or twice the metal's surface energy if that is less. The contact angle follows from it by the Young–Dupré equation.", "method": "r²SCAN+rVV10 with PAW at 450 eV, in the DFT code. The learned potential PET-MAD searched for the face's reconstruction and the film's placing, and DFT relaxed the lowest that it found, with the ceramic's lower half held and the film's outer layers rigid. There is no dipole correction. Each material's crystal and surface energy, and an insulator's band edges, were calculated once beforehand, and aren't among this design's timed runs.", "check_against_measurements": {"summary": "The work of adhesion was compared with published wetting, mostly read at second hand (Harding 1970, Ogino 1973, Li 1992, Gladkikh 2015, and others). Nearly all is of liquid drops, whose works were divided by 0.78, the median ratio of the liquids' measured tensions to the calculated surface energies. On 46 pairs, changes were 0.73 J/m² off, against 0.84 for predicting none, but changes of substrate alone were no better than predicting none, and Fe, Co and Ni on silica came out about 1 J/m² too low. So the least change is supported only for a change of metal. A single contact angle, fitted to all pairs, does better, at 0.60. Pairs that reacted in the laboratory were left out, though some are allowed here, such as Ti on MgO. The angle was not scored, and the height and the barrier are unchecked. Three pairs that were found later, on Y₂O₃ and BaTiO₃, were missed by 0.4 to 0.6 J/m², and leave those figures nearly as they are. Only 16 of the listed crystals were compared, so the rest are unchecked, as are films of Sb, Bi and compounds.", "properties": {"work of adhesion": {"bar": "missed, with an error in a change of 0.73 J/m² where at most 0.45 was allowed, and 73% of signs right where 80% were needed", "least_change_taken_as_resolved": "0.8 J/m²"}}, "failed": {"a work of adhesion's change between two substrates": "an error in a change of 0.68 J/m², against a bar of 0.45 and 0.60 for predicting no change"}}, "warnings": ["To fit the cell, the film is strained by over 7% in one direction, far more than a thick film would hold. The work to part is that strained film's, while the metal's surface energy, which sets the contact angle and caps the work of adhesion, is the unstrained one."], "work_of_adhesion_J_per_m2": 1.26, "work_to_part_J_per_m2": 1.26, "work_to_part_before_sides_relax_J_per_m2": 1.7, "work_to_part_by_PET_MAD_J_per_m2": 0.8, "given_back_as_sides_relax_J_per_m2": {"film": 0.07, "ceramic": 0.38}, "contact_angle_degrees": 131, "metal_surface_energy_J_per_m2": 3.64, "ceramic_surface_energy_mean_of_both_faces_J_per_m2": 1.28, "first_layer_above_highest_ceramic_atom_angstrom": 2.01, "first_layer_to_nearest_ceramic_atom": {"Os–O": {"least_angstrom": 2.08, "mean_angstrom": 2.78, "film_atoms": 12, "film_atoms_near_the_least": 4, "near_means_within_angstrom": 0.35}, "Os–Zr": {"least_angstrom": 3.13, "mean_angstrom": 3.66, "film_atoms": 12, "film_atoms_near_the_least": 4, "near_means_within_angstrom": 0.35}, "Os–Si": {"least_angstrom": 3.32, "mean_angstrom": 3.71, "film_atoms": 12, "film_atoms_near_the_least": 7, "near_means_within_angstrom": 0.35}}, "in_the_top_angstrom_of_a_cell_of_the_bare_face": "2 O", "area_angstrom2": 79.1, "film_principal_strains": [0.0956, -0.0685], "angle_as_laid_between_film_shortest_in_plane_bond_and_face_shortest_repeat_degrees": 0.0, "k_mesh": [4, 2, 1], "electron_barrier_with_HSE06_edges_eV": 2.37, "ceramic_HSE06_gap_on_its_mesh_eV": 6.51, "barrier_range_over_the_middle_atoms_eV": 0.47, "barrier_definition": "The bulk's HSE06 conduction edge, lined up on the electrostatic potential at the slab's middle atoms, less the slab's r²SCAN+rVV10 Fermi level. The range is the span of those atoms' line-ups. That span is between single sites of a thin, relaxed slab, and isn't the mean's error. In 173 test designs the innermost atoms alone moved the mean by at most about 0.25 eV.", "bulk_HSE06_and_r2SCAN_edges_seconds_on_16_CPUs": 24, "structure_relaxed_by_PET_MAD": {"cell_angstrom": [[5.982, 0.0, 0.0], [0.0, 13.215, 0.0], [0.0, 0.0, 28.463]], "elements": ["O", "O", "O", "O", "Zr", "Zr", "Si", "Si", "O", "O", "O", "O", "Zr", "Zr", "Si", "Si", "O", "O", "O", "O", "O", "O", "O", "O", "O", "O", "O", "O", "Zr", "Zr", "Si", "Si", "O", "O", "O", "O", "Zr", "Zr", "Si", "Si", "O", "O", "O", "O", "O", "O", "O", "O", "O", "O", "O", "O", "Zr", "Zr", "Si", "Si", "O", "O", "O", "O", "Zr", "Zr", "Si", "Si", "O", "O", "O", "O", "O", "O", "O", "O", "Os", "Os", "Os", "Os", "Os", "Os", "Os", "Os", "Os", "Os", "Os", "Os", "Os", "Os", "Os", "Os", "Os", "Os", "Os", "Os", "Os", "Os", "Os", "Os", "Os", "Os", "Os", "Os", "Os", "Os", "Os", "Os", "Os", "Os", "Os", "Os", "Os", "Os", "Os", "Os", "Os", "Os", "Os", "Os", "Os", "Os", "Os", "Os"], "positions_angstrom": [[2.499, 1.65, 5.501], [2.499, 8.258, 5.501], [3.483, 4.954, 5.5], [3.483, 11.562, 5.5], [5.163, 4.954, 6.722], [5.163, 11.561, 6.722], [3.704, 1.65, 6.563], [3.704, 8.258, 6.563], [4.842, 2.841, 6.546], [4.842, 9.449, 6.546], [4.843, 0.46, 6.547], [4.843, 7.068, 6.547], [0.819, 1.65, 6.723], [0.819, 8.258, 6.723], [2.278, 4.953, 6.563], [2.278, 11.56, 6.563], [1.141, 6.144, 6.547], [1.141, 12.751, 6.547], [1.14, 3.763, 6.546], [1.14, 10.371, 6.546], [2.723, 1.651, 7.91], [2.723, 8.258, 7.91], [3.261, 4.954, 7.909], [3.261, 11.562, 7.909], [5.646, 4.955, 8.768], [5.646, 11.562, 8.768], [0.336, 1.653, 8.768], [0.336, 8.26, 8.768], [2.243, 1.652, 9.986], [2.243, 8.259, 9.986], [0.748, 4.956, 9.986], [0.748, 11.563, 9.986], [1.818, 6.174, 9.986], [1.818, 12.781, 9.986], [1.818, 3.737, 9.986], [1.818, 10.345, 9.986], [3.739, 4.956, 9.986], [3.739, 11.563, 9.986], [5.235, 1.652, 9.986], [5.235, 8.259, 9.986], [4.164, 2.87, 9.986], [4.164, 9.478, 9.986], [4.164, 0.434, 9.986], [4.164, 7.041, 9.986], [5.671, 4.949, 11.235], [5.669, 11.574, 11.23], [0.32, 1.653, 11.237], [0.31, 8.256, 11.221], [2.694, 1.652, 12.097], [2.638, 8.249, 12.062], [3.322, 4.932, 12.114], [3.309, 11.596, 12.079], [5.24, 4.972, 13.314], [5.234, 11.539, 13.29], [3.811, 1.649, 13.276], [3.682, 8.261, 13.294], [4.874, 2.874, 13.315], [4.79, 9.45, 13.265], [4.871, 0.423, 13.299], [4.781, 7.061, 13.29], [0.822, 1.65, 13.341], [0.679, 8.253, 13.276], [2.262, 5.006, 13.341], [2.243, 11.508, 13.296], [1.126, 6.172, 13.274], [1.209, 12.754, 13.391], [1.218, 3.759, 13.401], [1.112, 10.344, 13.252], [2.744, 1.639, 14.482], [2.493, 8.286, 14.414], [3.372, 5.176, 14.516], [3.377, 11.307, 14.436], [0.42, 1.677, 16.525], [3.166, 1.752, 16.514], [1.6, 3.958, 16.536], [0.234, 6.178, 16.482], [4.963, 3.86, 16.633], [3.318, 5.967, 16.584], [2.004, 8.365, 16.439], [0.191, 10.454, 16.591], [4.733, 8.288, 16.567], [3.433, 10.666, 16.451], [1.708, 12.644, 16.687], [5.012, 12.784, 16.541], [1.856, 1.047, 18.667], [4.752, 1.155, 18.629], [3.199, 3.332, 18.617], [1.674, 5.496, 18.626], [0.422, 3.245, 18.676], [4.907, 5.508, 18.641], [3.23, 7.632, 18.618], [1.952, 9.942, 18.571], [0.42, 7.769, 18.596], [4.684, 9.844, 18.64], [3.461, 12.108, 18.63], [0.208, 12.073, 18.683], [0.316, 1.77, 20.807], [3.307, 1.77, 20.807], [1.812, 3.972, 20.807], [0.316, 6.175, 20.807], [4.803, 3.972, 20.807], [3.307, 6.175, 20.807], [1.812, 8.377, 20.807], [0.316, 10.58, 20.807], [4.803, 8.377, 20.807], [3.307, 10.58, 20.807], [1.812, 12.782, 20.807], [4.803, 12.782, 20.807], [1.812, 1.036, 22.963], [4.803, 1.036, 22.963], [3.308, 3.238, 22.963], [1.812, 5.441, 22.963], [0.316, 3.238, 22.963], [4.803, 5.441, 22.963], [3.308, 7.643, 22.963], [1.812, 9.846, 22.963], [0.316, 7.643, 22.963], [4.803, 9.846, 22.963], [3.308, 12.048, 22.963], [0.316, 12.048, 22.963]]}, "structure_relaxed_by_DFT": {"cell_angstrom": [[5.982, 0.0, 0.0], [0.0, 13.215, 0.0], [0.0, 0.0, 28.463]], "elements": ["O", "O", "O", "O", "Zr", "Zr", "Si", "Si", "O", "O", "O", "O", "Zr", "Zr", "Si", "Si", "O", "O", "O", "O", "O", "O", "O", "O", "O", "O", "O", "O", "Zr", "Zr", "Si", "Si", "O", "O", "O", "O", "Zr", "Zr", "Si", "Si", "O", "O", "O", "O", "O", "O", "O", "O", "O", "O", "O", "O", "Zr", "Zr", "Si", "Si", "O", "O", "O", "O", "Zr", "Zr", "Si", "Si", "O", "O", "O", "O", "O", "O", "O", "O", "Os", "Os", "Os", "Os", "Os", "Os", "Os", "Os", "Os", "Os", "Os", "Os", "Os", "Os", "Os", "Os", "Os", "Os", "Os", "Os", "Os", "Os", "Os", "Os", "Os", "Os", "Os", "Os", "Os", "Os", "Os", "Os", "Os", "Os", "Os", "Os", "Os", "Os", "Os", "Os", "Os", "Os", "Os", "Os", "Os", "Os", "Os", "Os"], "positions_angstrom": [[2.499, 1.65, 5.501], [2.499, 8.258, 5.501], [3.483, 4.954, 5.5], [3.483, 11.562, 5.5], [5.163, 4.954, 6.722], [5.163, 11.561, 6.722], [3.704, 1.65, 6.563], [3.704, 8.258, 6.563], [4.842, 2.841, 6.546], [4.842, 9.449, 6.546], [4.843, 0.46, 6.547], [4.843, 7.068, 6.547], [0.819, 1.65, 6.723], [0.819, 8.258, 6.723], [2.278, 4.953, 6.563], [2.278, 11.56, 6.563], [1.141, 6.144, 6.547], [1.141, 12.751, 6.547], [1.14, 3.763, 6.546], [1.14, 10.371, 6.546], [2.723, 1.651, 7.91], [2.723, 8.258, 7.91], [3.261, 4.954, 7.909], [3.261, 11.562, 7.909], [5.646, 4.955, 8.768], [5.646, 11.562, 8.768], [0.336, 1.653, 8.768], [0.336, 8.26, 8.768], [2.243, 1.652, 9.986], [2.243, 8.259, 9.986], [0.748, 4.956, 9.986], [0.748, 11.563, 9.986], [1.818, 6.174, 9.986], [1.818, 12.781, 9.986], [1.818, 3.737, 9.986], [1.818, 10.345, 9.986], [3.739, 4.956, 9.986], [3.739, 11.563, 9.986], [5.235, 1.652, 9.986], [5.235, 8.259, 9.986], [4.164, 2.87, 9.986], [4.164, 9.478, 9.986], [4.164, 0.434, 9.986], [4.164, 7.041, 9.986], [5.661, 4.952, 11.211], [5.66, 11.572, 11.208], [0.33, 1.652, 11.215], [0.324, 8.253, 11.196], [2.704, 1.65, 12.073], [2.648, 8.251, 12.039], [3.325, 4.94, 12.085], [3.314, 11.59, 12.058], [5.24, 4.973, 13.294], [5.23, 11.538, 13.287], [3.823, 1.65, 13.253], [3.689, 8.258, 13.279], [4.876, 2.885, 13.281], [4.793, 9.45, 13.235], [4.874, 0.413, 13.283], [4.786, 7.057, 13.262], [0.835, 1.65, 13.373], [0.695, 8.258, 13.252], [2.258, 5.008, 13.308], [2.242, 11.503, 13.272], [1.127, 6.177, 13.236], [1.223, 12.757, 13.381], [1.227, 3.758, 13.372], [1.112, 10.339, 13.201], [2.771, 1.642, 14.472], [2.494, 8.278, 14.396], [3.365, 5.177, 14.493], [3.36, 11.29, 14.426], [0.362, 1.7, 16.47], [3.19, 1.748, 16.511], [1.628, 3.944, 16.516], [0.248, 6.202, 16.462], [4.96, 3.907, 16.552], [3.295, 5.984, 16.526], [1.995, 8.358, 16.425], [0.208, 10.458, 16.523], [4.722, 8.312, 16.528], [3.359, 10.667, 16.446], [1.682, 12.7, 16.586], [4.993, 12.763, 16.505], [1.782, 1.049, 18.59], [4.797, 1.12, 18.569], [3.247, 3.308, 18.569], [1.709, 5.489, 18.577], [0.371, 3.247, 18.588], [4.872, 5.501, 18.565], [3.248, 7.624, 18.561], [1.898, 9.913, 18.538], [0.368, 7.75, 18.542], [4.69, 9.849, 18.575], [3.384, 12.107, 18.569], [0.226, 12.04, 18.584], [0.308, 1.757, 20.706], [3.299, 1.757, 20.706], [1.804, 3.96, 20.706], [0.308, 6.162, 20.706], [4.795, 3.96, 20.706], [3.299, 6.162, 20.706], [1.804, 8.365, 20.706], [0.308, 10.567, 20.706], [4.795, 8.365, 20.706], [3.299, 10.567, 20.706], [1.804, 12.77, 20.706], [4.795, 12.77, 20.706], [1.804, 1.023, 22.862], [4.795, 1.023, 22.862], [3.299, 3.226, 22.862], [1.804, 5.428, 22.862], [0.308, 3.226, 22.862], [4.795, 5.428, 22.862], [3.299, 7.631, 22.862], [1.804, 9.833, 22.862], [0.308, 7.631, 22.862], [4.795, 9.833, 22.862], [3.299, 12.036, 22.862], [0.308, 12.036, 22.862]]}, "run_times": ["search of a film's placings with PET-MAD (120 atoms): 123 s on 16 vCPUs (AMD EPYC).", "r²SCAN+rVV10 relaxation of a slab, 5 runs (48 to 120 atoms): 54 to 289 s each on 16 vCPUs (AMD EPYC, Intel Xeon).", "r²SCAN+rVV10 levels of a slab (120 atoms): 89 s on 16 vCPUs (Intel Xeon)."]}